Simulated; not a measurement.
{"property": "how strain changes a point defect's energies", "host": "fluorite-type NiSi2", "formula": "NiSi2", "defect": "Hf on a site of Ni", "symbol": "Hf_Ni", "method": "Plane-wave PAW DFT, in a supercell of 96 sites with 6×6×6 k-points, Methfessel–Paxton smearing of 0.2 eV and the defect's own symmetry, at 0 K and without vibrations, dispersion or spin–orbit coupling. It started on that site and was rattled and relaxed, and no other site was searched. PBEsol relaxed the atoms to 0.005 eV/Å without strain, and to 0.01 at each strain of the series. r²SCAN and RPBE each moved the atoms again, without strain. Each method has its own lattice and elastic constants, and its cutoff's middle is 390 eV in PBEsol, 570 eV in r²SCAN and 390 eV in RPBE. Each relaxed cell was searched for lower electronic states of that symmetry. A strained one starts from the unstrained structure and magnetic order, so another form may come lower under strain. Dipoles come from the stress less the perfect supercell's, averaged over the defect's own symmetry.", "known_error": "On about 4×4×4 k-points the main method (PBEsol, or RPBE in Fe, Co and Ni) missed 63 measured volumes of solutes and vacancies in elemental metals by just over 25% of their mean size on average, with every clear sign right, which narrowly fails a mark that was set beforehand. It was worst in iron and for both vacancies that were checked, whose contractions came out about twice the measured ones. No compound was checked. The series' departures from straight lines depend on the k-mesh, and are unsure.", "definitions": "Strain and stress are positive in tension. The conventional cell's a lies along x and its b in the plane of x and y, and tensors are listed as xx, yy, zz, yz, xz and xy. The elastic dipole is minus the formation energy's slope in the strain, with the atoms' chemical potentials fixed. The relaxation volume is that energy's slope in the pressure, where 1 Å³ is 6.24 meV/GPa. It's the crystal's change of volume at a fixed number of sites. An atom's listed neighbours are only its nearest, and may leave out bonds that are over about a tenth longer. Under biaxial strain the crystal is a film on the named plane with a free face, and under uniaxial stress a bar along the named direction with free sides, both by linear elasticity.", "notes": ["At a biaxial strain of -1% in PBEsol, the defect may have changed its form, as an atom moved 0.19 Å and its energy is 16 meV lower than the stresses account for."], "host_crystal": {"space_group": "Fm-3m", "a_b_c_Å": {"PBEsol": [5.39, 5.39, 5.39], "r²SCAN": [5.386, 5.386, 5.386], "RPBE": [5.479, 5.479, 5.479]}, "volume_per_atom_Å3": {"PBEsol": 13.05, "r²SCAN": 13.02, "RPBE": 13.7}, "bulk_modulus_GPa": {"PBEsol": 160, "r²SCAN": 162, "RPBE": 138}, "elastic_constants_in_PBEsol_GPa": {"C11": 198, "C12": 141, "C44": 81}}, "structure_in_PBEsol": {"point_group_within_0.04_Å": "3m", "in_words": "One Hf has 8 Si at 2.50 to 2.66 Å, and lies 0.29 Å from a site of Ni, which in the perfect crystal has 8 neighbours at a mean 2.33 Å. The host's other largest moves are Si by 0.46 Å.", "nearest_atoms_Å": ["Hf 0.00 0.00 0.00", "Si -1.45 -1.45 1.45", "Si -1.32 -1.32 -1.73", "Si 1.73 -1.32 1.32", "Si -1.32 1.73 1.32", "Si 1.61 1.61 1.25", "Si -1.25 1.61 -1.61", "Si 1.61 -1.25 -1.61", "Si 1.54 1.54 -1.54"]}, "Bader_charges_and_volumes_in_PBEsol": "Hf +1.04 e and 14.1 Å³; the perfect host's Ni -0.98 e and 13.4 Å³; the perfect host's Si +0.49 e and 12.9 Å³", "elastic_dipole_eV": {"PBEsol": [20.2, 20.2, 20.2, 1.0, 1.0, -1.0], "r²SCAN": [23.5, 23.5, 23.5, 0.5, 0.5, -0.5], "RPBE": [19.6, 19.6, 19.6, 0.2, 0.2, -0.2]}, "relaxation_volume_Å3": {"PBEsol": 20.2, "r²SCAN": 23.3, "RPBE": 22.8}, "slopes_of_the_formation_energy": {"meV_per_%_of_biaxial_strain": {"(0 0 1)": {"PBEsol": -115, "r²SCAN": -144, "RPBE": -114}}, "meV_per_%_of_strain_under_uniaxial_stress": {"[1 0 0]": {"PBEsol": -34, "r²SCAN": -43, "RPBE": -33}}}, "agreement_of_the_methods": "Each of the defect's volumes and slopes has 3 methods. Of the 3 that aren't close to zero, they agree on every sign, and their range is a median 21% of the largest size.", "series_in_PBEsol": {"hydrostatic_pressure": {"volume_change_%": [-1.5, 0.0, 1.5], "pressure_GPa": [2.49, 0.0, -2.32], "defect": {"change_in_formation_energy_meV": [304, 0, -300], "mean_distance_from_Hf_to_its_8_nearest_Si_Å": [2.562, 2.574, 2.588]}}, "biaxial_strain_on_(0 0 1)": {"strain_%": [-2.0, -1.0, 0.0, 1.0, 2.0], "stress_GPa": [-3.0, -1.44, 0.0, 1.37, 2.76], "volume_change_per_unit_strain": 0.57, "defect": {"change_in_formation_energy_meV": [210, 96, 0, -144, -288], "mean_distance_from_Hf_to_its_8_nearest_Si_Å": [2.559, 2.567, 2.574, 2.578, 2.583]}}, "uniaxial_stress_along_[1 0 0]": {"strain_%": [-1.0, 0.0, 1.0], "stress_GPa": [-0.8, 0.0, 0.81], "volume_change_per_unit_strain": 0.17, "defect": {"change_in_formation_energy_meV": [16, 0, -47], "mean_distance_from_Hf_to_its_8_nearest_Si_Å": [2.57, 2.574, 2.574]}}}, "run_times": ["PBEsol relaxation, in the DFT code (96 atoms): 74 s on 16 vCPUs (Intel Xeon).", "PBEsol relaxation and search for lower states of the perfect supercell, in the DFT code (96 atoms): 55 s on 16 vCPUs (AMD EPYC).", "PBEsol relaxation and search for lower states, in the DFT code (96 atoms): 448 s on 16 vCPUs (Intel Xeon).", "PBEsol relaxations and searches for lower states under strain of the perfect supercell, in the DFT code, 3 runs (96 atoms): 97 to 246 s each on 16 vCPUs (AMD EPYC).", "PBEsol relaxations and searches for lower states under strain, in the DFT code (96 atoms): 1,341 s on 16 vCPUs (Intel Xeon).", "PBEsol relaxations and searches for lower states under strain, in the DFT code, in which at least one calculation stopped for want of memory, 2 runs (96 atoms): 343 to 456 s each on 16 vCPUs (AMD EPYC, Intel Xeon).", "PBEsol relaxations and searches for lower states under strain, in the DFT code, 2 runs (96 atoms): 1,675 to 2,689 s each on 32 vCPUs (AMD EPYC, Intel Xeon).", "PBEsol relaxation and search for lower states, in the DFT code, in which at least one calculation stopped for want of memory (96 atoms): 550 s on 16 vCPUs (Intel Xeon).", "PBEsol relaxation and search for lower states, in the DFT code (96 atoms): 251 s on 32 vCPUs (AMD EPYC).", "r²SCAN relaxation and search for lower states of the perfect supercell, in the DFT code (96 atoms): 91 s on 16 vCPUs (AMD EPYC).", "r²SCAN relaxation and search for lower states, in the DFT code (96 atoms): 1,123 s on 16 vCPUs (AMD EPYC).", "RPBE relaxation and search for lower states of the perfect supercell, in the DFT code (96 atoms): 55 s on 16 vCPUs (AMD EPYC).", "RPBE relaxation and search for lower states, in the DFT code (96 atoms): 331 s on 16 vCPUs (AMD EPYC)."]}